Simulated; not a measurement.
{"material": "amorphous SiO₂/largely crystalline HfO₂ with an oxide layer of 75% V and 25% Dy", "family": "dipole layers between amorphous silica and largely crystalline hafnia", "design": {"dopant": "V", "codopant": "Dy", "share": 25}, "added_cations_1e14_per_cm2": {"Dy": 1.81, "V": 5.44}, "method": "Learned potentials made this structure. NEP89 quenched the two films, and PET-MAD relaxed them, and then, with every mass set to 25 u, melted the middle of the stack at 5000 K, held it at 3200 K for 4.5 ps, cooled it to 1400 K in 9 ps and then to 100 K, and relaxed it. r²SCAN in our DFT code at 500 eV (PAW, Γ point, dipole correction) then relaxed it for up to 12 steps, towards 0.12 eV/Å. Atoms tagged 0 stayed where the potentials put them, and those tagged 2 moved as one body. The undoped stacks' and crystalline oxides' values were calculated beforehand in our DFT code, with the same PAW files. A threshold shift is the vacuum step of a blank, which is the same stack with a layer of HfO₂, less this stack's. The learned potential is poor for open 4f shells, so it melted Y in place of Dy, and only the DFT relaxation tells the two apart. There Dy is trivalent, with its 4f electrons held in the core, so their levels are left out of the gap.", "check_against_measurements": "This method missed its check: for six elements, differences between mean shifts were 0.32 V off, where 0.25 was allowed and predicting no change gives 0.44. That supports a large change's direction, and not its size. The other quantities are unchecked. Measured with Dy alone, in other stacks: about −0.25 V from a 1 nm cap, of which an unknown share reached the interface (Van Elshocht et al., Journal of Vacuum Science and Technology B 27, 209, 2009). No measured shift was compared for V.", "limits": "There is no silicon channel, gate metal or fixed charge, and the layer was put at the interface by hand. The potentials have no explicit long-range electrostatics. PET-MAD's energies favour large dipoles more than r²SCAN's do, so it probably exaggerates differences between layers. The slab's free faces can set its gap. The melt's height is fixed by an assumed volume for each oxide, which the added thickness mostly repeats.", "note": "This is one small glass. Its step scatters from glass to glass by 0.6 to 1.2 V, depending on the layer, so only the mean of many is a prediction. A state's shares are as our DFT code divides it among the atoms, and another division would give other shares.", "caution": "Some of these results are doubtful; see the notes after them.", "zero_of_the_shifts": "The blank only adds HfO₂ to HfO₂, which should shift nothing, yet its vacuum step lies 0.26 ± 0.05 V from that of the stack with no layer, for an unknown cause. So the zero of these shifts is unsure by about that much, and those from the blank were mostly more negative than the measured ones. This layer's mean shift is negative from the blank and positive from the stack with no layer, so the calculation doesn't show which way it moves a threshold.", "threshold_shift_of_all_cells_V": {"mean": -0.246, "standard_error": 0.07, "cells": 124, "mean_from_the_stack_with_no_layer": 0.017}, "r2SCAN": {"vacuum_step_hafnia_less_silica_eV": -1.995, "slab_gap_eV": 2.404, "highest_filled_state_shares": {"O": 0.95, "Si": 0.01, "Hf": 0.01, "V": 0.02, "Dy": 0.01}, "lowest_empty_state_shares": {"O": 0.26, "Si": 0.0, "Hf": 0.02, "V": 0.71, "Dy": 0.0}, "threshold_shift_V": 0.378, "largest_force_left_eV_per_angstrom": 0.109, "dopants": {"Dy": {"effective_coordination_number": 5.77, "oxygen_bond_angstrom": 2.288, "share_of_its_oxygens_on_Si": 0.07, "share_of_its_oxygens_on_Hf": 0.79}, "V": {"effective_coordination_number": 3.74, "oxygen_bond_angstrom": 1.718, "share_of_its_oxygens_on_Si": 0.18, "share_of_its_oxygens_on_Hf": 0.64}}, "Si_O_Si_bridges": 43, "oxygens_on_one_Si": 10, "O_O_bonds": 0}, "structure_from_the_learned_potentials": {"cell_angstrom": [10.5, 10.5, 30.0], "elements": "O O O O Si O Si O O O O O Si O O Si Si Si O Si Si O O O Si O Si O O Si O O O Si O O O O O Si Si O O Si O O O O O Si Si O O O O O O Si Si O Si O O O Si Si O O Si O O Si O O Hf Hf O O O O O O O O O Hf Hf O Hf O Hf Hf Hf Hf O O Hf O Hf O O O O O O O O Hf Hf O Hf Hf Hf O O O Hf O O O O O O Hf O Hf O O O O O O Hf Hf O O O Hf O O O O Hf Hf O O V O V O O O O V O V V O V O O O O O O O Dy O O Dy", "tags": "10110000110111101011100100001110110111110001000101110100000011100101001011211212112221121211122221221211121222221122222121121111121221211112221211111111111111111111111111", "positions_angstrom": [[2.501, 9.562, 12.265], [8.443, 6.073, 7.914], [6.514, 4.986, 12.371], [5.489, 0.437, 12.285], [9.724, 2.888, 8.395], [2.887, 0.908, 8.099], [4.263, 3.494, 7.067], [10.034, 6.24, 5.904], [0.879, 9.1, 10.194], [10.386, 10.23, 13.984], [4.219, 4.968, 6.4], [10.414, 6.294, 10.294], [3.377, 1.853, 9.355], [3.36, 2.772, 12.719], [1.172, 4.325, 11.891], [7.697, 0.242, 5.925], [10.069, 1.073, 13.201], [8.454, 5.959, 6.28], [6.925, 1.795, 10.585], [1.935, 2.839, 11.938], [6.619, 6.197, 11.32], [3.634, 6.554, 8.262], [2.22, 6.694, 6.098], [9.086, 0.798, 11.916], [1.938, 1.7, 7.013], [7.77, 4.581, 5.69], [6.352, 8.117, 6.184], [4.83, 7.526, 6.04], [7.895, 5.921, 10.359], [5.899, 0.554, 10.718], [8.489, 3.365, 11.868], [3.028, 2.708, 6.311], [8.913, 8.805, 9.108], [9.171, 5.712, 9.372], [8.655, 2.882, 7.208], [9.31, 1.969, 9.641], [5.272, 6.296, 10.411], [2.974, 6.539, 16.257], [2.235, 2.268, 10.43], [8.463, 1.985, 11.012], [7.491, 9.409, 8.568], [9.236, 10.458, 5.481], [0.541, 7.594, 7.999], [2.013, 8.475, 11.189], [6.641, 9.567, 5.452], [3.904, 3.24, 8.66], [10.012, 4.357, 9.03], [6.623, 9.826, 9.901], [6.643, 8.289, 7.767], [3.787, 6.607, 9.846], [7.48, 3.874, 13.061], [6.938, 9.408, 14.661], [7.672, 0.173, 7.559], [2.649, 5.546, 10.298], [0.144, 10.117, 7.766], [0.609, 8.67, 5.597], [5.844, 3.1, 6.896], [0.024, 8.908, 8.847], [0.727, 7.261, 6.398], [7.322, 1.73, 5.372], [1.25, 5.751, 11.103], [0.875, 1.878, 12.686], [3.334, 8.086, 10.33], [1.306, 0.767, 5.841], [0.179, 10.134, 6.136], [3.228, 9.374, 13.696], [0.671, 2.4, 7.814], [1.516, 7.122, 11.977], [3.73, 6.478, 6.665], [7.495, 7.1, 5.638], [4.545, 0.967, 9.97], [7.357, 3.101, 6.279], [7.681, 6.963, 19.127], [2.257, 9.062, 17.319], [7.441, 7.093, 24.199], [9.144, 5.354, 18.914], [5.277, 8.622, 16.772], [8.588, 1.844, 24.627], [6.351, 6.826, 15.081], [8.915, 3.595, 22.814], [8.161, 0.773, 16.391], [10.352, 10.313, 19.047], [3.338, 5.34, 24.625], [0.941, 3.591, 22.621], [0.902, 8.843, 24.58], [9.007, 8.746, 19.188], [4.006, 5.348, 19.046], [8.59, 8.842, 24.627], [6.299, 3.358, 20.48], [6.189, 3.596, 22.615], [9.528, 5.706, 15.309], [4.756, 1.727, 13.648], [6.284, 10.335, 16.726], [7.441, 3.593, 24.201], [3.344, 8.847, 24.624], [6.148, 8.845, 24.568], [4.78, 8.846, 23.094], [3.857, 3.887, 15.329], [10.032, 8.844, 23.105], [3.343, 1.844, 24.623], [5.13, 7.218, 18.918], [3.66, 3.593, 22.806], [0.235, 7.589, 16.266], [5.088, 3.412, 18.835], [4.534, 8.36, 13.646], [3.664, 7.094, 22.814], [7.47, 9.098, 20.427], [4.78, 1.845, 23.094], [7.444, 0.092, 24.2], [0.899, 1.845, 24.582], [10.032, 1.844, 23.106], [2.194, 3.592, 24.204], [6.238, 0.282, 20.498], [8.409, 4.482, 14.259], [8.913, 7.097, 22.809], [6.144, 5.344, 24.571], [2.194, 7.093, 24.205], [6.19, 7.092, 22.613], [0.943, 7.096, 22.62], [5.125, 5.387, 20.824], [3.664, 0.096, 22.807], [5.282, 5.396, 17.297], [5.528, 0.031, 18.614], [2.198, 0.093, 24.206], [8.482, 5.802, 17.017], [6.283, 7.328, 20.557], [7.907, 8.855, 17.355], [7.796, 4.582, 20.057], [4.982, 1.792, 21.049], [0.896, 5.348, 24.573], [4.966, 8.874, 20.943], [8.586, 5.346, 24.624], [4.777, 5.343, 23.096], [6.472, 7.059, 17.215], [6.148, 1.846, 24.568], [0.068, 3.857, 19.014], [10.486, 5.35, 20.959], [5.276, 3.341, 16.817], [10.03, 8.619, 21.012], [8.916, 0.093, 22.815], [0.942, 0.092, 22.625], [6.191, 0.093, 22.614], [1.041, 7.285, 20.545], [10.028, 5.347, 23.1], [1.018, 4.899, 15.381], [9.756, 3.06, 16.578], [0.852, 3.675, 20.517], [2.713, 4.312, 17.637], [1.885, 7.937, 16.174], [7.161, 3.348, 16.494], [2.651, 6.784, 19.438], [0.408, 1.903, 20.889], [2.316, 0.788, 19.323], [1.082, 0.241, 20.194], [9.161, 1.991, 14.208], [8.525, 2.407, 15.802], [6.226, 8.021, 13.916], [6.466, 2.786, 13.683], [2.587, 4.827, 16.048], [6.757, 7.532, 12.293], [2.141, 8.568, 14.609], [1.978, 9.131, 20.473], [7.459, 1.764, 20.218], [10.26, 7.114, 18.96], [5.289, 1.451, 15.957], [3.604, 0.254, 14.353], [9.183, 9.179, 15.331], [2.423, 4.068, 20.243], [8.984, 7.279, 14.4], [3.702, 9.031, 18.99]]}, "structure_after_r2SCAN": {"cell_angstrom": [10.5, 10.5, 30.0], "elements": "O O O O Si O Si O O O O O Si O O Si Si Si O Si Si O O O Si O Si O O Si O O O Si O O O O O Si Si O O Si O O O O O Si Si O O O O O O Si Si O Si O O O Si Si O O Si O O Si O O Hf Hf O O O O O O O O O Hf Hf O Hf O Hf Hf Hf Hf O O Hf O Hf O O O O O O O O Hf Hf O Hf Hf Hf O O O Hf O O O O O O Hf O Hf O O O O O O Hf Hf O O O Hf O O O O Hf Hf O O V O V O O O O V O V V O V O O O O O O O Dy O O Dy", "tags": "10110000110111101011100100001110110111110001000101110100000011100101001011211212112221121211122221221211121222221122222121121111121221211112221211111111111111111111111111", "positions_angstrom": [[2.481, 9.576, 12.21], [8.443, 6.073, 7.914], [6.492, 4.942, 12.368], [5.472, 0.378, 12.277], [9.724, 2.888, 8.395], [2.887, 0.908, 8.099], [4.263, 3.494, 7.067], [10.034, 6.24, 5.904], [0.87, 9.092, 10.193], [10.397, 10.152, 13.888], [4.219, 4.968, 6.4], [10.358, 6.29, 10.319], [3.365, 1.857, 9.348], [3.336, 2.718, 12.666], [1.155, 4.313, 11.895], [7.697, 0.242, 5.925], [10.071, 1.007, 13.134], [8.454, 5.959, 6.28], [6.899, 1.772, 10.582], [1.907, 2.822, 11.9], [6.58, 6.122, 11.282], [3.634, 6.554, 8.262], [2.22, 6.694, 6.098], [9.061, 0.748, 11.87], [1.938, 1.7, 7.013], [7.77, 4.581, 5.69], [6.352, 8.117, 6.184], [4.83, 7.526, 6.04], [7.845, 5.841, 10.327], [5.875, 0.529, 10.711], [8.472, 3.323, 11.851], [3.028, 2.708, 6.311], [8.911, 8.808, 9.113], [9.147, 5.693, 9.367], [8.655, 2.882, 7.208], [9.297, 1.962, 9.627], [5.212, 6.2, 10.42], [2.968, 6.446, 16.099], [2.194, 2.282, 10.386], [8.442, 1.952, 10.987], [7.491, 9.409, 8.568], [9.236, 10.458, 5.481], [0.541, 7.594, 7.999], [1.996, 8.452, 11.172], [6.641, 9.567, 5.452], [3.904, 3.24, 8.66], [10.012, 4.357, 9.03], [6.601, 9.813, 9.888], [6.643, 8.289, 7.767], [3.749, 6.567, 9.839], [7.449, 3.813, 13.034], [6.926, 9.337, 14.557], [7.672, 0.173, 7.559], [2.581, 5.527, 10.258], [0.144, 10.117, 7.766], [0.609, 8.67, 5.597], [5.844, 3.1, 6.896], [0.024, 8.908, 8.847], [0.727, 7.261, 6.398], [7.322, 1.73, 5.372], [1.208, 5.736, 11.096], [0.849, 1.851, 12.634], [3.324, 8.046, 10.338], [1.306, 0.767, 5.841], [0.179, 10.134, 6.136], [3.201, 9.343, 13.63], [0.671, 2.4, 7.814], [1.496, 7.107, 11.97], [3.73, 6.478, 6.665], [7.495, 7.1, 5.638], [4.515, 0.976, 9.996], [7.357, 3.101, 6.279], [7.693, 6.843, 19.009], [2.22, 8.934, 17.182], [7.438, 6.985, 24.038], [9.145, 5.231, 18.745], [5.258, 8.523, 16.652], [8.586, 1.736, 24.466], [6.29, 6.742, 14.947], [8.912, 3.487, 22.653], [8.135, 0.686, 16.306], [10.331, 10.2, 18.854], [3.336, 5.232, 24.464], [0.938, 3.483, 22.461], [0.899, 8.735, 24.419], [8.999, 8.622, 19.037], [4.005, 5.249, 18.891], [8.587, 8.734, 24.467], [6.287, 3.244, 20.323], [6.187, 3.488, 22.454], [9.535, 5.664, 15.178], [4.716, 1.668, 13.613], [6.274, 10.235, 16.594], [7.438, 3.486, 24.04], [3.342, 8.739, 24.463], [6.146, 8.737, 24.408], [4.778, 8.738, 22.933], [3.841, 3.758, 15.206], [10.03, 8.736, 22.944], [3.341, 1.736, 24.462], [5.136, 7.11, 18.764], [3.657, 3.486, 22.646], [0.187, 7.482, 16.114], [5.06, 3.318, 18.699], [4.5, 8.325, 13.546], [3.662, 6.986, 22.653], [7.455, 8.994, 20.262], [4.777, 1.738, 22.933], [7.441, -0.016, 24.04], [0.897, 1.737, 24.421], [10.029, 1.737, 22.945], [2.191, 3.484, 24.043], [6.222, 0.173, 20.34], [8.39, 4.376, 14.242], [8.91, 6.989, 22.648], [6.141, 5.237, 24.41], [2.191, 6.986, 24.044], [6.188, 6.984, 22.452], [0.94, 6.989, 22.46], [5.122, 5.285, 20.674], [3.661, -0.012, 22.646], [5.264, 5.299, 17.146], [5.495, -0.086, 18.473], [2.196, -0.015, 24.045], [8.465, 5.732, 16.866], [6.272, 7.226, 20.402], [7.886, 8.739, 17.21], [7.792, 4.436, 19.86], [4.974, 1.681, 20.892], [0.894, 5.24, 24.412], [4.947, 8.765, 20.787], [8.584, 5.238, 24.463], [4.775, 5.235, 22.935], [6.467, 6.954, 17.07], [6.145, 1.739, 24.407], [0.104, 3.775, 18.85], [10.47, 5.237, 20.801], [5.276, 3.249, 16.688], [10.03, 8.518, 20.848], [8.914, -0.014, 22.654], [0.94, -0.015, 22.464], [6.189, -0.015, 22.454], [1.034, 7.171, 20.379], [10.025, 5.239, 22.939], [1.014, 4.8, 15.235], [9.751, 2.97, 16.539], [0.851, 3.554, 20.362], [2.671, 4.253, 17.505], [1.85, 7.818, 16.036], [7.166, 3.274, 16.457], [2.659, 6.682, 19.3], [0.384, 1.792, 20.719], [2.278, 0.708, 19.134], [1.064, 0.126, 19.998], [9.174, 1.906, 14.169], [8.521, 2.333, 15.744], [6.184, 7.963, 13.811], [6.44, 2.724, 13.658], [2.577, 4.729, 15.902], [6.738, 7.492, 12.206], [2.108, 8.484, 14.495], [1.967, 9.023, 20.266], [7.429, 1.649, 20.011], [10.265, 6.999, 18.796], [5.296, 1.364, 15.841], [3.567, 0.197, 14.343], [9.162, 9.085, 15.196], [2.422, 3.948, 20.112], [8.924, 7.196, 14.251], [3.718, 8.9, 18.811]]}, "notes_on_the_results": {"known_limit": "Where our DFT code holds a lanthanide's 4f shell in the core, it uses pslibrary's PAW files with an added f projector. That projector was set by agreement with VASP, so a repeat in VASP isn't wholly independent. "}, "run_times": ["melt and quench of 2 cells with the learned potential PET-MAD, 64 runs (170 atoms): 2,067 to 5,485 s each on 4 vCPUs (AMD EPYC, Intel Xeon).", "r²SCAN relaxation in our DFT code, 127 runs (170 atoms): 118 to 1,572 s each on 16 vCPUs (AMD EPYC, Intel Xeon).", "HSE06 single point in our DFT code, 4 runs (170 atoms): 917 to 1,765 s each on 16 vCPUs (AMD EPYC, Intel Xeon)."]}